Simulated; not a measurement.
{"formula": "Ag8AuTe6", "space_group": "R-3", "property": "electric field gradients and quadrupole couplings", "method": {"name": "r²SCAN+rVV10", "program": "dft", "known_error": "These runs use's own PAW data, which differ from the ground state's."}, "notes": ["The gradients are for atoms at rest. Vzz is the tensor's principal value of largest size. A coupling is the size of eQVzz/h, for the isotope's tabulated quadrupole moment Q (Stone, IAEA, INDC(NDS)-0833, 2021). A site's number counts its element's sites in the structure's order.", "Spin–orbit coupling is left out, which can move the gradients at and beside Au and Te. In our tests it moved some heavy elements' by next to nothing, and Bi's in Bi₂Se₃ by over half."], "caution": "Some of these results are doubtful; see the notes after them.", "structure": {"cell": {"a": 7.378, "c": 22.991}, "sites": [["Ag", "6c", 0, 0, 0.4289], ["Ag", "18f", 0.0364, 0.261, 0.1441], ["Au", "3a", 0, 0, 0], ["Te", "18f", 0.0192, 0.6454, 0.3992]], "relaxed_in": "r²SCAN+rVV10", "starting_structure": "a calculated one from the Alexandria database"}, "values": {"sites": {"Ag1": {"Vzz_1e21_V_per_m2": 9.38, "asymmetry": 0.0}, "Ag2": {"Vzz_1e21_V_per_m2": 7.32, "asymmetry": 0.64}, "Au": {"Vzz_1e21_V_per_m2": 3.17, "asymmetry": 0.0, "Vzz_axis": "along c", "isotope": "197Au", "quadrupole_coupling_size_MHz": 41.9, "highest_NQR_line_MHz": 21.0}, "Te": {"Vzz_1e21_V_per_m2": -21.8, "asymmetry": 0.96}}}, "ground_state": {"method": "r²SCAN+rVV10", "program": "dft", "energy_above_hull_meV_per_atom": 74, "magnetic_order": "none"}, "notes_on_the_results": {"notes": ["By Löwdin's projections in the DFT code, Au's d orbitals hold 9.61 electrons, and dxy + dx²−y² − (dxz + dyz)/2 − dz² is −0.03, with z along the axis of Vzz. These counts move charge from anions to cations, so they compare only between sites with like neighbours, and to about 0.03 electron. A positive imbalance makes Vzz more positive, but uneven p orbitals, which aren't counted, often outweigh it.", "The gradient at Au is less sure than the known error says. Those of linear gold(I) were 11 to 38% too small, and those of square-planar gold(III) up to 1.9 mm/s off, most of all where the measured one is near zero.", "At Ag1, Ag2 and Te, a coarser mesh of k-points may change the gradient by up to a quarter, or by 0.04 × 10²¹ V/m² where it is small.", "Where the asymmetry is near 1, Vzz's sign and axis say little."]}, "run_times": {"this_property": ["r²SCAN+rVV10 single point with electric field gradients (15 atoms, 648 k-points): 83 s on 16 vCPUs (Intel Xeon).", "r²SCAN+rVV10 single point with electric field gradients on a coarser k-mesh as a check (15 atoms, 245 k-points): 46 s on 4 vCPUs (Intel Xeon).", "r²SCAN+rVV10 single point (15 atoms, 245 k-points): 37 s on 16 vCPUs (Intel Xeon).", "Together these used 35 vCPU-minutes."]}}